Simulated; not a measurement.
{"formula": "CaPb3Br8", "space_group": "R-3m", "property": "refractive index and optical absorption", "method": {"name": "r²SCAN+rVV10 by independent particles, moved to HSE06's gap, without excitons, local fields, phonons or spin–orbit coupling", "program": "dft", "known_error": "In our tests on 54 crystals with direct gaps over 1.2 eV, it missed the refractive index measured below the gap by 3% on average, while Abbe numbers were about a quarter too high, and absorption near the edge was often only half the measured."}, "notes": ["Local fields would lower the index and the absorption most for light polarised perpendicular to its layers. In our tests on four layered semiconductors, that index less the one within the layers was 0.2 to 0.6 too high, so a large birefringence may be half the real one, and a small one many times too small or of the wrong sign. If p, d or f levels of Pb form a band edge, spin–orbit coupling mixes them, which can brighten a weak or forbidden transition, though not one that parity forbids, and can shrink the spread between polarisations.", "The onsets share the error of HSE06's gap. In our tests on ten halides of Tl or Pb, HSE06 without spin–orbit coupling missed the measured gap by 0.3 eV on average, either way.", "In our tests on five halides of Tl or Pb, HSE06's gap with the coupling was 0.4 to 1.0 eV narrower than the measured one.", "Coordinates of k are in the reciprocal axes of the conventional cell.", "The remaining notes are on the crystal's structure and ground state.", "Without spin–orbit coupling, the gap in r²SCAN+rVV10 of a halide of Tl or Pb is typically about 10% too narrow.", "With spin–orbit coupling a gap in r²SCAN+rVV10 is usually too narrow, so it needn't be nearer the real one than the gap without."], "caution": "Some of these results are doubtful; see the notes after them.", "values": {"refractive_index_at_long_wavelengths": 2.1, "electronic_permittivity": 4.43, "refractive_index_at_589_nm": 2.2, "refractive_index_at_589_nm_by_polarisation": {"across c": 2.22, "along c": 2.15}, "birefringence_at_long_wavelengths": 0.058, "birefringence_at_589_nm": 0.066, "abbe_number": 17, "onset_of_direct_absorption_at_1_per_μm_eV": 3.79, "onset_above_band_gap_eV": 0.36, "onset_of_direct_absorption_at_10_per_μm_eV": 4.48, "direct_absorption_at_589_nm_per_μm": 0, "efficiency_of_an_ideal_solar_cell_0.5_μm_thick_by_direct_absorption_percent": 0.7}, "structure": {"cell": {"a": 4.352, "c": 75.454}, "sites": [["Ca", "3a", 0, 0, 0], ["Pb", "3b", 0, 0, 0.5], ["Pb", "6c", 0, 0, 0.4156], ["Br", "6c", 0, 0, 0.0597], ["Br", "6c", 0, 0, 0.1441], ["Br", "6c", 0, 0, 0.2285], ["Br", "6c", 0, 0, 0.3136]], "relaxed_in": "r²SCAN+rVV10", "starting_structure": "a calculated one, made by putting other elements into a structure from the Materials Project or the Crystallography Open Database and relaxing it with the learned potential PET-OMat"}, "ground_state": {"method": "r²SCAN+rVV10", "program": "dft", "energy_above_hull_meV_per_atom": 34, "magnetic_order": "none"}, "notes_on_the_results": {"notes": ["Every transition is moved up by 0.49 eV, which makes the least direct gap 3.46 eV, as in HSE06. The band gap in HSE06 is 3.43 eV, and without phonons nothing is absorbed between the two.", "The transition across r²SCAN+rVV10's least direct gap, at the zone-boundary point k = (0, 0, 1.5), is weak: its Kane energy 2|p|²/m is 0.74 eV, as a mean over polarisations (0.00 across c and 2.2 along c). The first transition at that point whose mean Kane energy is 1 eV or more lies 1.08 eV higher.", "Direct absorption that is under 1 per μm, but can still matter in a thick piece, begins at the least direct gap of 3.46 eV.", "Some polarisation reaches 1 per μm at 3.49 eV, and at 4.06 eV all of them do, a spread of 0.57 eV. By axis, it is first reached at 4.06 eV across c and 3.49 eV along c.", "Up to 10 eV, the mean ε₂, smoothed by 0.1 eV, has peaks of 11 at 5.8 eV and 2.4 at 8.5 eV.", "Spin–orbit coupling, which is left out, narrows the least direct gap by 0.57 eV, and may move the onsets by as much. A solar cell's efficiency could be far from this one."]}, "run_times": {"this_property": ["HSE06 single point with band energies (12 atoms, 49 k-points, bands at 6 k-points): 51 s on 16 vCPUs (Intel Xeon).", "r²SCAN+rVV10 single point with independent-particle optics (12 atoms, 49 k-points, 130 bands, k·p interpolation between the k-points): 67 s on 4 vCPUs (Intel Xeon).", "r²SCAN+rVV10 single point with independent-particle optics (12 atoms, 49 k-points, 1 k-point for the optics, 34 empty bands): 42 s on 4 vCPUs (Intel Xeon).", "Together these used 21 vCPU-minutes."]}}